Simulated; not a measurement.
{"material": "amorphous SiO₂/largely crystalline HfO₂ with an oxide layer of 75% Yb and 25% Sr", "family": "dipole layers between amorphous silica and largely crystalline hafnia", "design": {"dopant": "Yb", "codopant": "Sr", "share": 25}, "added_cations_1e14_per_cm2": {"Sr": 1.81, "Yb": 5.44}, "method": "Learned potentials made this structure. NEP89 quenched the two films, and PET-MAD relaxed them, and then, with every mass set to 25 u, melted the middle of the stack at 5000 K, held it at 3200 K for 4.5 ps, cooled it to 1400 K in 9 ps and then to 100 K, and relaxed it. r²SCAN in VASP at 420 eV (PAW, Γ point, dipole correction) then relaxed it for up to 12 steps, towards 0.12 eV/Å. Atoms tagged 0 stayed where the potentials put them, and those tagged 2 moved as one body. A threshold shift is the vacuum step of a blank, which is the same stack with a layer of HfO₂, less this stack's. The learned potential is poor for open 4f shells, so it melted Lu in place of Yb, and only the DFT relaxation tells the two apart. There Yb is trivalent, with its 4f electrons held in the core, so their levels are left out of the gap. Our DFT code has no PAW file of Eu, Gd or Yb with 4f in the core, so VASP calculated these cells. The undoped ones are our DFT code's.", "check_against_measurements": "This method missed its check: for six elements, differences between mean shifts were 0.32 V off, where 0.25 was allowed and predicting no change gives 0.44. That supports a large change's direction, and not its size. The other quantities are unchecked. Measured with Sr alone, in other stacks: the most negative of five caps of unknown dose (Kirsch et al., Applied Physics Letters, 2008), whose shifts were 0.25 to 0.6 V in size (Sivasubramani et al., VLSI Symposium 2007). No measured shift was compared for Yb.", "limits": "There is no silicon channel, gate metal or fixed charge, and the layer was put at the interface by hand. The potentials have no explicit long-range electrostatics. PET-MAD's energies favour large dipoles more than r²SCAN's do, so it probably exaggerates differences between layers. The slab's free faces can set its gap. The melt's height is fixed by an assumed volume for each oxide, which the added thickness mostly repeats.", "note": "This is one small glass. Its step scatters from glass to glass by 0.6 to 1.2 V, depending on the layer, so only the mean of many is a prediction. A state's shares are of its weight inside VASP's PAW spheres, and another division would give other shares.", "zero_of_the_shifts": "The blank only adds HfO₂ to HfO₂, which should shift nothing, yet its vacuum step lies 0.26 ± 0.05 V from that of the stack with no layer, for an unknown cause. So the zero of these shifts is unsure by about that much, and those from the blank were mostly more negative than the measured ones.", "threshold_shift_of_all_cells_V": {"mean": -0.468, "standard_error": 0.078, "cells": 127, "mean_from_the_stack_with_no_layer": -0.205}, "r2SCAN": {"vacuum_step_hafnia_less_silica_eV": -1.29, "slab_gap_eV": 4.531, "highest_filled_state_shares": {"O": 0.93, "Si": 0.01, "Hf": 0.04, "Yb": 0.03, "Sr": 0.01}, "lowest_empty_state_shares": {"O": 0.15, "Si": 0.0, "Hf": 0.85, "Yb": 0.01, "Sr": 0.0}, "threshold_shift_V": -0.138, "largest_force_left_eV_per_angstrom": 0.077, "dopants": {"Sr": {"effective_coordination_number": 5.72, "oxygen_bond_angstrom": 2.564, "share_of_its_oxygens_on_Si": 0.57, "share_of_its_oxygens_on_Hf": 0.64}, "Yb": {"effective_coordination_number": 5.35, "oxygen_bond_angstrom": 2.198, "share_of_its_oxygens_on_Si": 0.46, "share_of_its_oxygens_on_Hf": 0.75}}, "Si_O_Si_bridges": 41, "oxygens_on_one_Si": 14, "O_O_bonds": 0}, "structure_from_the_learned_potentials": {"cell_angstrom": [10.5, 10.5, 29.0], "elements": "O Si Si Si O O O Si O O O Si Si O Si O Si Si Si O Si O O Si O O O Si Si O O O O O Si O O Si O O Si O O O O Si O O Si O O O O Si O Si O O O Si Si O O Si O O O O O O O O O O O O O O O Hf O O O Hf O O O Hf O O Hf O Hf O O O O Hf O O O Hf O O Hf O O Hf Hf Hf O O O Hf O Hf O O O O O Hf Hf Hf Hf O O O Hf Hf O O Hf O O O Hf Hf Hf O Hf O O O O Yb O O O O Sr Yb O Yb Sr O Yb O O O O Yb Yb", "tags": "0011110000011011100100011010011000111010011111001101010011111000110111101221211111121212122121112112222112212112212122121212211112221222112122211111111111111111111", "positions_angstrom": [[3.377, 3.662, 5.854], [4.443, 4.417, 6.838], [7.197, 6.615, 9.014], [4.775, 0.277, 14.411], [8.604, 9.172, 15.828], [1.409, 6.871, 12.206], [4.053, 10.207, 8.303], [3.452, 9.07, 7.3], [10.32, 10.194, 5.668], [0.429, 7.787, 6.951], [9.6, 4.135, 7.166], [3.426, 9.643, 12.209], [4.597, 0.503, 9.581], [0.727, 4.237, 5.21], [4.608, 6.934, 13.218], [4.344, 8.39, 12.561], [0.913, 8.113, 11.342], [1.226, 7.245, 8.3], [0.24, 4.218, 8.284], [3.327, 6.662, 14.138], [5.361, 7.169, 6.783], [0.87, 9.965, 8.123], [9.397, 2.346, 5.177], [8.19, 1.517, 14.699], [10.296, 3.746, 9.746], [4.699, 8.564, 6.396], [8.555, 1.105, 13.203], [9.644, 3.925, 5.579], [10.428, 0.563, 8.798], [1.843, 9.363, 11.883], [9.218, 10.269, 9.635], [4.219, 6.012, 6.715], [7.773, 5.666, 7.81], [6.551, 6.678, 5.791], [0.917, 2.885, 10.571], [5.058, 3.671, 10.8], [0.514, 2.82, 12.123], [0.819, 9.331, 6.623], [5.054, 3.86, 19.857], [2.749, 7.837, 8.138], [1.814, 3.294, 6.057], [7.53, 9.348, 11.575], [4.115, 10.257, 10.935], [5.861, 0.372, 13.223], [5.973, 4.737, 15.653], [1.788, 6.384, 13.729], [6.019, 4.172, 6.446], [0.948, 5.666, 8.396], [8.709, 8.949, 10.548], [8.283, 7.716, 9.56], [9.992, 1.498, 7.544], [9.901, 8.6, 11.631], [1.41, 1.772, 5.647], [3.809, 3.348, 9.801], [2.364, 9.515, 6.172], [7.235, 5.285, 6.3], [1.774, 4.78, 13.515], [3.658, 1.797, 9.55], [0.856, 7.805, 9.773], [0.641, 3.646, 13.531], [5.888, 4.945, 11.427], [4.112, 3.984, 8.363], [5.928, 7.349, 8.31], [10.37, 1.303, 5.963], [6.72, 5.691, 10.243], [9.776, 4.272, 14.109], [1.483, 3.366, 7.655], [6.136, 0.852, 9.738], [0.764, 1.394, 9.925], [6.888, 4.508, 12.61], [2.334, 3.682, 10.433], [8.346, 4.826, 5.184], [7.738, 3.07, 15.028], [3.323, 5.214, 22.006], [10.321, 10.463, 22.002], [10.121, 4.136, 18.266], [6.821, 7.742, 21.815], [8.451, 3.95, 20.005], [8.397, 7.038, 14.269], [3.331, 7.641, 19.709], [5.083, 6.458, 20.164], [1.823, 3.781, 19.55], [7.407, 9.378, 18.5], [10.322, 3.74, 23.391], [3.134, 1.314, 18.133], [8.57, 2.446, 23.762], [6.705, 6.557, 18.164], [1.572, 1.077, 22.285], [6.899, 4.008, 18.03], [5.071, 7.699, 23.771], [3.323, 3.739, 23.388], [8.578, 1.385, 20.169], [5.074, 1.076, 22.285], [3.334, 6.214, 18.169], [10.349, 6.626, 18.001], [1.978, 9.006, 19.132], [3.32, 2.488, 21.802], [7.507, 5.243, 14.427], [5.144, 1.329, 20.14], [1.576, 4.887, 23.822], [3.322, 10.461, 21.999], [8.572, 6.332, 22.302], [1.571, 2.446, 23.756], [1.568, 4.177, 16.621], [1.444, 5.259, 18.282], [8.572, 10.143, 23.819], [10.323, 5.216, 22.01], [6.668, 7.94, 19.64], [10.321, 8.996, 23.398], [1.318, 0.227, 18.22], [9.489, 1.314, 15.666], [5.072, 2.445, 23.757], [10.314, 2.492, 21.804], [8.484, 5.38, 18.484], [5.072, 4.886, 23.821], [8.574, 0.086, 17.324], [10.313, 7.743, 21.816], [8.569, 7.7, 23.777], [3.327, 0.108, 13.55], [6.821, 2.49, 21.802], [10.21, 1.571, 18.031], [8.571, 1.079, 22.288], [6.876, 2.584, 19.69], [5.074, 6.328, 22.299], [6.823, 3.738, 23.39], [4.871, 8.851, 19.366], [5.142, 9.47, 15.273], [7.068, 0.73, 15.568], [6.104, 2.885, 16.351], [3.322, 8.995, 23.394], [6.824, 5.215, 22.007], [1.573, 10.142, 23.816], [10.194, 2.673, 19.733], [5.071, 10.141, 23.817], [1.569, 7.7, 23.769], [8.574, 4.888, 23.823], [5.146, 5.184, 18.365], [3.471, 2.526, 19.693], [6.822, 8.994, 23.397], [1.544, 6.545, 20.144], [1.572, 6.329, 22.299], [6.823, 10.461, 22.002], [3.32, 7.739, 21.814], [8.539, 6.837, 20.035], [4.596, 1.65, 15.344], [10.46, 8.013, 19.622], [4.704, 5.904, 11.974], [0.886, 7.145, 14.803], [1.441, 1.286, 20.128], [10.127, 9.505, 18.108], [5.153, 10.369, 17.643], [7.085, 8.845, 14.24], [4.347, 3.478, 17.393], [9.664, 7.3, 15.916], [0.658, 0.179, 14.122], [1.726, 0.389, 16.288], [7.037, 0.848, 11.62], [8.712, 5.328, 16.361], [1.143, 2.519, 14.6], [6.99, 1.567, 17.882], [6.002, 6.947, 14.005], [10.028, 3.442, 16.162], [2.708, 2.379, 16.191]]}, "structure_after_r2SCAN": {"cell_angstrom": [10.5, 10.5, 29.0], "elements": "O Si Si Si O O O Si O O O Si Si O Si O Si Si Si O Si O O Si O O O Si Si O O O O O Si O O Si O O Si O O O O Si O O Si O O O O Si O Si O O O Si Si O O Si O O O O O O O O O O O O O O O Hf O O O Hf O O O Hf O O Hf O Hf O O O O Hf O O O Hf O O Hf O O Hf Hf Hf O O O Hf O Hf O O O O O Hf Hf Hf Hf O O O Hf Hf O O Hf O O O Hf Hf Hf O Hf O O O O Yb O O O O Sr Yb O Yb Sr O Yb O O O O Yb Yb", "tags": "0011110000011011100100011010011000111010011111001101010011111000110111101221211111121212122121112112222112212112212122121212211112221222112122211111111111111111111", "positions_angstrom": [[3.377, 3.662, 5.854], [4.443, 4.417, 6.838], [7.182, 6.597, 9.019], [4.677, 0.19, 14.335], [8.536, 9.065, 15.726], [1.307, 6.794, 12.153], [4.053, 10.207, 8.303], [3.452, 9.07, 7.3], [10.32, 10.194, 5.668], [0.429, 7.787, 6.951], [9.6, 4.135, 7.166], [3.36, 9.59, 12.145], [4.561, 0.513, 9.572], [0.727, 4.237, 5.21], [4.498, 6.862, 13.158], [4.26, 8.313, 12.477], [0.834, 8.063, 11.316], [1.226, 7.245, 8.3], [0.24, 4.218, 8.284], [3.214, 6.589, 14.076], [5.361, 7.169, 6.783], [0.87, 9.965, 8.123], [9.397, 2.346, 5.177], [8.034, 1.396, 14.634], [10.272, 3.736, 9.734], [4.699, 8.564, 6.396], [8.485, 0.987, 13.157], [9.644, 3.925, 5.579], [10.428, 0.563, 8.798], [1.787, 9.299, 11.813], [9.208, 10.264, 9.631], [4.219, 6.012, 6.715], [7.773, 5.666, 7.81], [6.551, 6.678, 5.791], [0.89, 2.878, 10.562], [5.033, 3.614, 10.772], [0.423, 2.782, 12.087], [0.819, 9.331, 6.623], [4.841, 3.716, 19.711], [2.749, 7.837, 8.138], [1.814, 3.294, 6.057], [7.454, 9.341, 11.525], [4.082, 10.254, 10.915], [5.754, 0.376, 13.15], [5.815, 4.65, 15.648], [1.673, 6.307, 13.678], [6.019, 4.172, 6.446], [0.948, 5.666, 8.396], [8.662, 8.95, 10.528], [8.266, 7.701, 9.553], [9.992, 1.498, 7.544], [9.832, 8.574, 11.627], [1.41, 1.772, 5.647], [3.77, 3.334, 9.784], [2.364, 9.515, 6.172], [7.235, 5.285, 6.3], [1.63, 4.7, 13.518], [3.6, 1.787, 9.522], [0.791, 7.804, 9.745], [0.502, 3.558, 13.513], [5.835, 4.901, 11.394], [4.112, 3.984, 8.363], [5.928, 7.349, 8.31], [10.37, 1.303, 5.963], [6.687, 5.667, 10.236], [9.621, 4.154, 14.083], [1.483, 3.366, 7.655], [6.098, 0.875, 9.696], [0.761, 1.388, 9.918], [6.804, 4.439, 12.588], [2.306, 3.675, 10.438], [8.346, 4.826, 5.184], [7.512, 2.934, 14.917], [3.109, 5.041, 21.872], [10.108, 10.29, 21.869], [9.93, 4.003, 18.213], [6.607, 7.568, 21.682], [8.245, 3.786, 19.91], [8.266, 6.918, 14.236], [3.137, 7.473, 19.591], [4.882, 6.298, 20.036], [1.619, 3.612, 19.482], [7.204, 9.211, 18.366], [10.108, 3.567, 23.257], [2.927, 1.184, 18.054], [8.357, 2.273, 23.629], [6.507, 6.406, 18.044], [1.358, 0.904, 22.151], [6.71, 3.858, 17.956], [4.857, 7.526, 23.637], [3.109, 3.565, 23.254], [8.367, 1.224, 20.047], [4.86, 0.902, 22.151], [3.125, 6.041, 18.07], [10.18, 6.471, 17.908], [1.793, 8.83, 18.992], [3.107, 2.314, 21.668], [7.352, 5.149, 14.419], [4.94, 1.181, 20.023], [1.362, 4.713, 23.688], [3.108, 10.287, 21.866], [8.358, 6.159, 22.169], [1.357, 2.273, 23.622], [1.396, 4.018, 16.584], [1.247, 5.098, 18.228], [8.358, 9.97, 23.685], [10.109, 5.043, 21.876], [6.46, 7.773, 19.511], [10.107, 8.822, 23.264], [1.132, 0.072, 18.137], [9.314, 1.229, 15.622], [4.858, 2.272, 23.623], [10.101, 2.318, 21.67], [8.274, 5.213, 18.4], [4.859, 4.712, 23.687], [8.39, -0.046, 17.244], [10.099, 7.57, 21.682], [8.355, 7.527, 23.644], [3.228, 0.027, 13.495], [6.607, 2.316, 21.669], [10.035, 1.437, 17.934], [8.358, 0.906, 22.154], [6.675, 2.433, 19.583], [4.86, 6.154, 22.165], [6.61, 3.565, 23.257], [4.673, 8.674, 19.247], [5.03, 9.349, 15.153], [6.94, 0.543, 15.475], [5.941, 2.77, 16.278], [3.108, 8.821, 23.26], [6.61, 5.041, 21.874], [1.359, 9.968, 23.682], [9.998, 2.508, 19.629], [4.857, 9.968, 23.683], [1.355, 7.526, 23.636], [8.36, 4.714, 23.689], [4.945, 5.044, 18.204], [3.286, 2.394, 19.595], [6.608, 8.82, 23.263], [1.35, 6.387, 20.037], [1.358, 6.156, 22.165], [6.609, 10.288, 21.869], [3.106, 7.566, 21.68], [8.33, 6.676, 19.917], [4.464, 1.526, 15.298], [10.267, 7.858, 19.511], [4.615, 5.835, 11.915], [0.758, 7.076, 14.737], [1.216, 1.106, 20.022], [9.919, 9.384, 18.058], [4.94, 10.226, 17.546], [6.99, 8.735, 14.169], [4.172, 3.332, 17.267], [9.542, 7.17, 15.866], [0.478, 0.033, 14.075], [1.545, 0.25, 16.216], [6.968, 0.852, 11.583], [8.539, 5.177, 16.294], [0.989, 2.404, 14.556], [6.802, 1.425, 17.777], [5.881, 6.853, 13.963], [9.876, 3.299, 16.125], [2.553, 2.232, 16.118]]}, "run_times": ["melt and quench of 2 cells with the learned potential PET-MAD, 64 runs (163 atoms): 2,283 to 5,986 s each on 4 vCPUs (AMD EPYC, Intel Xeon).", "r²SCAN relaxation in VASP, 127 runs (163 atoms): 1,312 to 5,011 s each on 16 vCPUs (AMD EPYC, Intel Xeon).", "HSE06 single point in VASP, 4 runs (163 atoms): 970 to 1,998 s each on 16 vCPUs (AMD EPYC)."]}